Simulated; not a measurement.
{"formula": "Hg3AsS4Br", "space_group": "P6_3mc", "property": "the gap and the moments in a hybrid functional", "method": {"name": "a hybrid functional, starting from the crystal as relaxed in r²SCAN", "program": "dft", "settings": {"hybrid": "B3LYP"}, "run_in": "B3LYP", "as_run": ["The DFT code calculated the crystal as relaxed in r²SCAN, with no atom moved, in B3LYP, which has 20% exact exchange at every range, with parameters fitted to molecules."], "in_general": "Bands and any moments are made self-consistent in the hybrid from the ground state's magnetic order, with atoms held and without spin–orbit coupling. The less a crystal screens, the more exact exchange it needs. In our tests against 125 nonmagnetic solids' measured gaps, HSE06 was mostly nearer where PBE0 gave under 5 eV, which averaged 0.5 too wide. PBE0 was nearer above. Beyond 6.5 eV both fell short. The DFT code gives the levels and the moments, and our own scripts find the band edges among them."}, "notes": ["The DFT code calculated the crystal as relaxed in r²SCAN, with no atom moved, in B3LYP, which has 20% exact exchange at every range, with parameters fitted to molecules."], "structure": {"cell": {"a": 7.505, "c": 9.626}, "sites": [["Hg", "6c", 0.496, 0.504, 0], ["As", "2a", 0, 0, 0.0128], ["S", "2b", "1/3", "2/3", 0.1328], ["S", "6c", 0.1492, 0.8508, 0.3874], ["Br", "2b", "1/3", "2/3", 0.7174]], "relaxed_in": "r²SCAN", "starting_structure": "a measured one from the Crystallography Open Database"}, "values": {"band_gap_by_B3LYP_in_eV": 2.72}, "notes_on_the_results": {"notes": ["Band gap (B3LYP): 2.72 eV, indirect, from a point near k = (0.28, 0.17, 0) to a point near k = (0, 0, 0.13). The least direct gap is 2.94 eV, at Γ. r²SCAN's own gap is 1.80 eV, and its least direct gap is 2.01 eV. Here k is in the reciprocal axes of the conventional cell."]}, "run_times": {"this_calculation": ["B3LYP single point with band energies (18 atoms, 3×3×3 k-mesh, bands at 5 k-points): 83 s on 16 vCPUs (Intel Xeon)."]}}